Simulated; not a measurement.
{"formula": "B4C", "space_group": "Cm", "property": "the elastic constants, and the bulk, shear and Young's moduli", "method": {"name": "small strains, starting from the crystal as relaxed in BLYP", "program": "our DFT code", "run_in": "BLYP", "as_run": ["Our DFT code strained the relaxed crystal, in BLYP."], "by_quantity": ["elastic constant C₁₁, elastic constant C₁₂, elastic constant C₁₃, elastic constant C₃₃, elastic constant C₄₄, elastic constant C₆₆: BLYP; in the model cell's axes, which needn't be the real crystal's"], "in_general": "The cell is strained slightly along each independent direction, its atoms are relaxed, and the elastic constants are read from the stresses, in the ground state's own method and magnetic order. The moduli are Hill's means for a dense polycrystal at 0 K. They say how a perfect crystal gives at first, and nothing of when it yields or breaks. Our DFT code, VASP or ABINIT gives the forces and stresses, and our own scripts fit the constants to them. Outside our DFT code they also relax the atoms, and they correct VASP's stress for its cutoff.", "caveats": ["Real boron carbide has mostly B₁₁C icosahedra and C–B–C chains, and is rhombohedral because the C takes different places in different icosahedra. In this ordered monoclinic model it always takes the same."]}, "notes": ["Our DFT code strained the relaxed crystal, in BLYP."], "structure": {"cell": {"a": 8.816, "b": 5.641, "c": 5.093, "beta": 118.94}, "sites": [["B", "2a", 0, 0, 0], ["B", "2a", 0.1861, 0, 0.6557], ["B", "2a", 0.3842, 0, 0.6306], ["B", "2a", 0.6944, 0, 0.8102], ["B", "4b", 0.0252, 0.1623, 0.3229], ["B", "4b", 0.133, 0.2563, 0.1195], ["B", "4b", 0.2516, 0.2537, 0.5133], ["B", "4b", 0.3577, 0.1612, 0.3055], ["C", "2a", 0.1967, 0, 0.9935], ["C", "2a", 0.5744, 0, 0.9243], ["C", "2a", 0.8161, 0, 0.7011]], "relaxed_in": "BLYP", "starting_structure": "a calculated one from the Materials Project"}, "values": {"bulk_modulus_in_GPa": 227, "shear_modulus_in_GPa": 204, "Young's_modulus_in_GPa": 471}, "notes_on_the_results": {"notes": ["Elastic constants in GPa (atoms relaxed under strains of about 1%, x along a and y in the plane of a and b): C₁₁ = 496, C₁₂ = 81.9, C₁₃ = 83.1, C₂₂ = 536, C₂₃ = 75.9, C₃₃ = 534, C₄₄ = 211, C₅₅ = 197, C₆₆ = 186, C₁₅ = −30.5, C₂₅ = 35.5, C₃₅ = 33.9, C₄₆ = 29.5.", "A polycrystal, by Hill's mean: bulk modulus 227 GPa, shear modulus 204 GPa, Young's modulus 471 GPa, Poisson's ratio 0.15."]}, "run_times": {"this_calculation": ["Our DFT code, BLYP relaxation in a fixed cell for the elastic constants, 9 runs (15 atoms, 150 k-points): from 3 s (2 steps) to 17 s (5 steps) on 16 vCPUs (Intel Xeon), summing to 85 s."]}}